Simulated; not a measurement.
{"formula": "TiCrAs", "space_group": "Pnma", "property": "electric field gradients and quadrupole couplings", "method": {"name": "r²SCAN", "program": "dft", "known_error": "In our tests on 74 crystals, none a known magnet or with a U, 83 quadrupole couplings lay typically 10% from the measured ones, but small ones can be far off, and in four salts with nearly degenerate d orbitals Fe's Mössbauer splittings were mostly 1.6 to 3 times too large."}, "notes": ["The gradients are for atoms at rest. Vzz is the tensor's principal value of largest size. A coupling is the size of eQVzz/h, for the isotope's tabulated quadrupole moment Q (Stone, IAEA, INDC(NDS)-0833, 2021).", "The gradients are those of the magnetic state, whose order, uneven filling of the orbitals or slight distortion can give a site a gradient or an asymmetry that the structure's symmetry forbids. Where it makes a site's atoms differ, the largest is given. An NQR line leaves out the hyperfine field of that order, which would split it.", "The remaining notes are on the crystal's structure and ground state.", "r²SCAN puts the magnetic metals Cr, Fe and Co too low in energy beside many of their compounds, so one that has been made can seem unstable, most of all where that element is among its competing phases.", "r²SCAN can give a metal moments that are too large, or that the real one lacks, and can choose the wrong order.", "r²SCAN's large moments on Cr made several metals' volumes over 5% too large in our tests."], "caution": "Some of these results are doubtful; see the notes after them.", "structure": {"cell": {"a": 6.323, "b": 3.71, "c": 7.647}, "sites": [["Ti", "4c", 0.0375, 0.25, 0.1742], ["Cr", "4c", 0.1346, 0.25, 0.5548], ["As", "4c", 0.251, 0.25, 0.8628]], "relaxed_in": "r²SCAN", "starting_structure": "a calculated one from the Open Quantum Materials Database"}, "values": {"sites": {"Ti": {"Vzz_1e21_V_per_m2": -1.97, "asymmetry": 0.04, "isotope": "49Ti", "quadrupole_coupling_size_MHz": 11.7, "highest_NQR_line_MHz": 2.52}, "Cr": {"Vzz_1e21_V_per_m2": 2.14, "asymmetry": 0.31, "isotope": "53Cr", "quadrupole_coupling_size_MHz": 7.76, "highest_NQR_line_MHz": 3.94}, "As": {"Vzz_1e21_V_per_m2": -2.24, "asymmetry": 0.66, "Vzz_axis": "along b", "isotope": "75As", "quadrupole_coupling_size_MHz": 16.8, "highest_NQR_line_MHz": 9.01}}}, "ground_state": {"method": "r²SCAN", "program": "dft", "energy_above_hull_meV_per_atom": 48, "magnetic_order": "antiferromagnetic"}, "notes_on_the_results": {"notes": ["By Löwdin's projections, As's p orbital along the axis of Vzz holds 1.33 electrons, and the two across it 1.32 each on average. These counts move charge from anions to cations, so they compare only between sites with like neighbours, and to about 0.03 electron. In our tests an imbalance of under 0.2 electron followed the gradient poorly.", "At Ti and Cr, a coarser mesh of k-points may change the gradient by up to a quarter, or by 0.04 × 10²¹ V/m² where it is small."]}, "run_times": {"this_property": ["r²SCAN single point with electric field gradients, 2 runs (12 atoms, spin-polarised): 70 s (480 k-points) and 3.9 min (1,008 k-points) on 16 vCPUs.", "r²SCAN single point (12 atoms, 480 k-points, spin-polarised): 1.9 min on 16 vCPUs (Intel Xeon).", "Together these used 1.9 vCPU-hours."]}}